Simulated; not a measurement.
{"formula": "LaPdZn6", "space_group": "P4/mmm", "property": "optical response and colour of a metal", "method": {"name": "r²SCAN", "program": "dft", "known_error": "In our tests on 21 metals, its reflectance near 633 nm missed the measured one by 4 percentage points in the median, but by 19 to 28 in copper, TiN and AuAl₂, and in an earlier test by 38 in VN."}, "notes": ["The spectrum is that of independent particles, without local fields or spin–orbit coupling. The free electrons' damping isn't calculated, but taken as 0.1 eV. The transitions between bands are smeared by 0.1 eV, and their lifetimes, which would smooth peaks and dips, are left out.", "A reflectance is a flat surface's at normal incidence, and the colour is that of its mirror reflection in daylight. They and ε are means over polarisations. The film is free-standing and has that mean ε, and the sunlight is AM1.5G. The sphere is far smaller than the wavelength, and a value for a range is a mean over photon energy.", "r²SCAN misplaces the f levels of La, so the transitions from or to them are unreliable.", "The lowest plasmon is taken as the first energy at which ε₁ rises through zero with an ε₂ under 2, or under 5 if that zero is sharp. The strongest peak of energy loss can lie far higher. Over 8 eV ε₁ often grazes zero, so the plasmon can be many eV wide, and another zero could have counted. Its energy hasn't been tested against measurement."], "structure": {"cell": {"a": 4.385, "c": 7.659}, "sites": [["La", "1a", 0, 0, 0], ["Pd", "1b", 0, 0, 0.5], ["Zn", "2h", 0.5, 0.5, 0.1584], ["Zn", "4i", 0, 0.5, 0.3271]], "relaxed_in": "r²SCAN", "starting_structure": "a calculated one from the Alexandria database"}, "values": {"unscreened_plasma_energy_of_free_electrons_eV": 4.89, "least_unscreened_plasma_energy_over_polarisations_eV": 4.4, "polarisation_of_plasmon_and_onset": "across c", "lowest_plasmon_eV": 11.83, "interband_onset_eV": null, "reflectance_percent": {"450 nm": 62, "550 nm": 73, "633 nm": 72, "650 nm": 72}, "permittivity_at_633_nm": {"ε1": -15, "ε2": 17}, "interband_ε2": {"0.5 eV": 100, "0.75 eV": 73, "1 eV": 47, "1.25 eV": 40, "1.5 eV": 32, "2 eV": 17, "3 eV": 7.5, "5 eV": 5.8}, "plasmonic_quality_−ε1/ε2_at_633_nm": 0.88, "colour_CIELAB": {"L*": 88, "a*": -4, "b*": 7, "C*": 8}, "sunlight_absorbed_by_an_opaque_piece_percent": 27, "daylight_through_a_10_nm_film_percent": 26, "width_of_hyperbolic_range_eV": 0.0, "absorption_of_a_small_sphere_in_water_um2_per_um3": {"400 to 700 nm": 19, "700 to 1350 nm": 3.1}, "mean_interband_ε2_from_800_to_2500_nm": 56}, "ground_state": {"method": "r²SCAN", "program": "dft", "energy_above_hull_meV_per_atom": 102, "magnetic_order": "none"}, "notes_on_the_results": {"notes": ["The free electrons' plasma energy is 4.89 eV (5.1 across c and 4.4 along c). The plasmon is given for light polarised across c, where the crystal conducts best. With the transitions between bands, the lowest plasmon lies at 11.83 eV, where that polarisation's ε₁ rises through zero and ε₂, with the free electrons' part, is 0.86.", "Up to 8 eV, the mean ε₂ of the transitions between bands has a local peak of 7.2 at 4.2 eV. For light polarised across c, the ε₂ of the transitions between bands is already over 1 at 0.3 eV, the lowest energy that is looked at, so no onset is given. A clear window, in which it stays under 1 just above the plasmon, is looked for only where the plasmon lies under 5 eV.", "At 633 nm, depending on the polarisation, it reflects 69% across c and 77% along c, a contrast of 8 points.", "Between 0.5 and 5 eV, a small sphere of it in water absorbs with its most prominent peak at 3.76 eV, where its cross-section for each volume is 75 μm² per μm³ and ε is −2.5 + 4.2i for the polarisation that absorbs most. By 5 eV that cross-section has risen further, to 93. The sphere's plasmon needs ε₁ near −3.5 and a small ε₂."]}, "run_times": {"this_property": ["r²SCAN single point with independent-particle optics (8 atoms, 392 k-points, 196-point k-mesh for the optics, 115 bands, k·p interpolation between the k-points): 94 s on 4 vCPUs (Intel Xeon)."]}}